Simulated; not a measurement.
{"formula": "Sr5Ga2Al3Sn", "space_group": "P-6m2", "property": "plasma frequency and Fermi velocity", "method": {"name": "r²SCAN", "program": "The DFT code and BoltzTraP2 26.3.1", "known_error": "In our tests on 28 metals, its plasma frequencies missed the measured ones by 13% in the median and were mostly too high, most of all in the magnets Fe and FeSn, at 1.7 and 2.6 times the measured."}, "notes": ["BoltzTraP2 interpolated the bands from 150 irreducible k-points. The sums over the Fermi surface are at 300 K, without spin–orbit coupling. The plasma frequency is Drude's, unscreened. All electrons are taken to have one mean free path λ, which isn't calculated. Correlations that make electrons heavier are left out."], "values": {"plasma_frequency_eV": 2.46, "rms_fermi_velocity_1e5_m_per_s": 4.29, "resistivity_times_mean_free_path_1e-16_ohm_m2": 36.7, "lowest_plasma_frequency_eV": 2.2, "highest_plasma_frequency_eV": 2.57, "resistivity_times_mean_free_path_along_best_axis_1e-16_ohm_m2": 33.3, "resistivity_times_mean_free_path_along_worst_axis_1e-16_ohm_m2": 45.9}, "structure": {"cell": {"a": 5.759, "c": 10.737}, "sites": [["Sr", "1a", 0, 0, 0], ["Sr", "2h", "1/3", "2/3", 0.325], ["Sr", "2i", "2/3", "1/3", 0.1948], ["Ga", "2g", 0, 0, 0.3073], ["Al", "3k", 0.8289, 0.1711, 0.5], ["Sn", "1c", "1/3", "2/3", 0]], "relaxed_in": "r²SCAN", "starting_structure": "a calculated one from the Open Quantum Materials Database"}, "ground_state": {"method": "r²SCAN", "program": "dft", "energy_above_hull_meV_per_atom": 0, "magnetic_order": "none"}, "notes_on_the_results": {"notes": ["The plasma frequency is 2.57 eV in the ab plane and 2.20 along c, with a root mean square of 2.46. On their own k-mesh, these sums have 0.35 states per eV and atom at the Fermi level.", "The resistivity times λ is 33.3 × 10⁻¹⁶ Ω m² in the ab plane and 45.9 along c, with a harmonic mean of 36.7."]}, "run_times": {"this_property": ["r²SCAN single point with band energies (11 atoms, 196 k-points, bands at 30 k-points): 25 s on 4 vCPUs (AMD EPYC).", "r²SCAN single point with band energies, 4 runs (11 atoms, 196 k-points): from 10 s (bands at 150 k-points) to 26 s (bands at 320 k-points) on 16 vCPUs (AMD EPYC), summing to 74 s.", "BoltzTraP2, band interpolation and Boltzmann transport, 3 runs (11 atoms, 4 bands): from 2 s (30 irreducible k-points) to 3 s (150 irreducible k-points) on 4 vCPUs (AMD EPYC), summing to 8 s.", "Together these used 22 vCPU-minutes."]}}